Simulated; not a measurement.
{"material": "amorphous Si₃N₄", "defect": "interstitial Cu", "method": "These results are calculated by density functional theory, in the hybrid HSE06 unless a key names another functional. The film is modelled by 6 periodic cells, with no surface, which were chosen from 32 for a low energy, a wide gap and few dangling bonds. First learned NEP potentials quenched them from the melt at about 20 K/ps and a chosen density, with springs against gas molecules, and the learned PET-MAD-S 1.6 annealed those. r²SCAN then aged each by keeping whichever of over 100 local disturbances lowered it, and r²SCAN+rVV10 relaxed it to zero stress. Plain r²SCAN then relaxed its atoms once more. Each site is a random hollow of a cell. The film only relaxes about the defect, and isn't melted or annealed with it, so an impurity that was there during growth may be bonded otherwise. The search can move the defect by a bond or more, and to another place at each charge. Our plane-wave PAW DFT code relaxed each charge at fixed volume and spin, first in r²SCAN (500 eV) from distorted starts and from the neighbouring charges' structures, and then in HSE06 (450 eV) from the best of those, and at some sites also from the bond that two holes make in the cell with nothing added, at Γ. Spin–orbit coupling and zero-point motion are left out. Charged cells have Kumagai and Oba's correction, and vertical levels that of Gake et al., both in our own code, with the film's dielectric constants from perturbation theory in r²SCAN, at Γ in one to three of its cells. A carrier that is trapped away from the defect gets a point charge of its own, even in a neutral cell. Where such a neutral has one pair and no spin, the defect's point charge is shifted by the dipole of the ions' moves. With a distant carrier the correction is rough, and can be off by more than the error stated below.", "known_error": "In our tests, mostly on vacancies, H and main-group guests in oxides and nitrides, a site's thermodynamic level in HSE06 moved by 0.05 eV in VASP at the same structures (root mean square), by 0.2 in a cell four times as large, and by 0.2 with 60% more starts, which moved a mean of six sites by 0.1. Most hardly moved, and a few by 1 eV or more. Those starts moved HSE06's vertical levels by 0.4 eV, and formation energies in both HSE06 and r²SCAN by 0.2, apart from two sites in Si₃N₄. Where we compared them, HSE06's gaps of such cells lay from about 1.5 eV under measured ones (SiO₂ and AlN) to about 1 over (Nb₂O₅), so whether a level near an edge is in a real film's gap isn't settled.", "check_against_measurements": "We found no measured level of an identified defect in an amorphous nitride. In HSE06, eleven vertical levels in amorphous oxides were 0.9 eV from measured absorption, photoemission and detrapping energies (root mean square), which misses our bar of 0.6, though an absorption also has the attraction that these leave out. The error in a change was 1.2 eV, against 2.1 for predicting none. HSE06's thermodynamic levels in two silicate glasses failed against redox potentials in melts: under 80% of pairs were in order, and changes were worse than predicting none. A melt compensates each charge and these cells don't, and the errors follow the defect's charge, by about 1 eV for each unit.", "definitions": "A level is the Fermi level at which two relaxed charges are equal in energy, whatever barrier lies between them. A vertical level keeps the atoms of its first charge, and has no attraction between electron and hole. Each method's edges are its own highest filled and lowest empty levels of the same cell with nothing added. They can be tail states, and they and the film's own traps can lie on the miscoordinated atoms that a fast quench leaves. U is the level at which a charge gains an electron less that at which it loses one. It is given only at sites where every carrier is on or beside the defect, and the spin on the Cu changes in both steps with no bond between anions made or broken, so its mean needn't be the difference of the mean levels. A carrier counts as spread if under about half of it lies in a sphere of 15 atoms' volume. So small a cell can't hold a shallow, hydrogen-like state. A state with no unpaired electron is spin-restricted. Each method has its own state of each charge, which is the lowest that it found before any correction, except that one with a spread carrier has to be 0.7 eV lower to count, and one with a carrier trapped elsewhere 0.5 eV. Charges that weren't tried can be lower, as the film itself can trap further carriers. A bond is any contact within 0.45 Å of the covalent radii's sum that no third atom bridges at over 80°. But two cations, or two anions, that have two N or O neighbours in common count as bonded only if they share a filled orbital near the gap. Formation energies have the Fermi level at the method's own valence edge, and exchange atoms with fcc Cu. They leave out what the glass itself gained, where undoing the defect shows a gain. If the Cu held all the change, its formal valence would be the charge. An atom's spin or share is that in its Voronoi cell. Where a state lists contacts between the film's cations, two that have an N or O neighbour in common appear only if they share a filled orbital near the gap. A real bond can be missing from that list.", "charges_tried": ["+3", "+2", "+1", "0", "−1"], "site": "1 of 6", "place_angstrom": [2.76, 7.27, 3.18], "the_host_cells_atoms_by_number_of_bonds_in_r2scan": {"N": {"2": 2, "3": 59, "4": 3}, "Si": {"4": 47, "5": 1}}, "structure_before_relaxing_made_from_the_r2scan_host": {"lattice_angstrom": [[10.575, -0.064, 0.261], [-0.064, 10.598, 0.263], [0.263, 0.264, 11.013]], "positions_angstrom": {"N1": [5.86, 10.84, 11.1], "N2": [1.04, 10.21, 10.11], "N3": [1.37, 6.85, 0.72], "N4": [6.43, 2.37, 1.78], "N5": [6.8, 9.66, 8.43], "N6": [8.39, 6.2, 10.45], "N7": [9.11, 1.7, 3.11], "N8": [3.41, 5.21, 10.64], "N9": [2.42, 2.71, 6.55], "N10": [6.67, 8.37, 11.04], "N11": [2.14, 8.82, 8.37], "N12": [4.31, 4.57, 7.54], "N13": [10.57, 7.93, 3.21], "N14": [2.46, 6.14, 8.75], "N15": [5.8, 4.85, 0.33], "N16": [7.61, 4.13, 3.67], "N17": [10.26, 10.36, 1.89], "N18": [6.0, 1.8, 7.98], "N19": [4.03, 0.7, 6.29], "N20": [7.78, 2.88, 6.27], "N21": [1.61, 2.52, 3.01], "N22": [7.38, 2.46, 10.07], "N23": [0.66, 5.0, 5.82], "N24": [8.38, 9.47, 3.97], "N25": [6.26, 0.21, 5.34], "N26": [8.85, 6.24, 7.53], "N27": [10.48, 2.3, 5.57], "N28": [8.78, 1.52, 8.12], "N29": [8.35, 6.68, 4.36], "N30": [3.2, 0.76, 8.81], "N31": [2.04, 1.33, 0.42], "N32": [7.31, 10.53, 1.84], "N33": [10.16, 8.44, 5.83], "N34": [1.06, 0.19, 6.83], "N35": [1.49, 5.61, 3.24], "N36": [4.04, 6.52, 1.69], "N37": [0.43, 5.0, 10.42], "N38": [5.37, 7.15, 4.33], "N39": [10.44, 2.09, 10.45], "N40": [3.53, 3.65, 1.97], "N41": [6.86, 6.54, 2.11], "N42": [10.54, 3.8, 8.13], "N43": [7.3, 8.27, 6.18], "N44": [0.49, 6.99, 7.58], "N45": [6.46, 5.39, 5.93], "N46": [9.54, 5.72, 2.01], "N47": [3.12, 4.54, 4.73], "N48": [3.68, 8.89, 10.78], "N49": [2.29, 3.32, 9.22], "N50": [8.63, 10.54, 10.34], "N51": [7.07, 4.43, 8.45], "N52": [9.64, 9.11, 8.41], "N53": [4.94, 8.86, 2.1], "N54": [4.69, 2.59, 10.42], "N55": [8.99, 0.14, 5.95], "N56": [4.15, 0.78, 2.23], "N57": [5.3, 2.98, 5.49], "N58": [2.66, 7.0, 5.89], "N59": [3.76, 9.32, 4.57], "N60": [6.28, 6.78, 8.38], "N61": [2.3, 9.06, 2.24], "N62": [4.75, 8.52, 6.75], "N63": [8.3, 3.71, 0.99], "N64": [0.56, 10.64, 4.13], "Si65": [5.8, 1.62, 9.67], "Si66": [0.72, 9.53, 2.73], "Si67": [7.63, 9.87, 5.49], "Si68": [2.42, 4.09, 3.21], "Si69": [3.72, 9.75, 2.94], "Si70": [4.95, 8.96, 0.35], "Si71": [2.12, 7.3, 7.59], "Si72": [2.7, 9.78, 9.67], "Si73": [0.77, 0.85, 11.01], "Si74": [4.17, 4.9, 0.93], "Si75": [7.39, 2.81, 8.03], "Si76": [10.58, 10.13, 5.98], "Si77": [6.89, 6.89, 5.23], "Si78": [8.92, 1.62, 9.87], "Si79": [9.34, 8.07, 4.35], "Si80": [0.84, 3.38, 6.35], "Si81": [9.26, 5.02, 0.46], "Si82": [5.87, 5.29, 7.54], "Si83": [10.4, 5.42, 7.49], "Si84": [5.35, 7.23, 2.63], "Si85": [7.79, 5.95, 8.82], "Si86": [7.97, 2.89, 2.5], "Si87": [0.63, 3.56, 9.45], "Si88": [6.81, 3.87, 5.22], "Si89": [6.26, 8.34, 7.6], "Si90": [1.91, 5.74, 4.95], "Si91": [9.7, 7.76, 7.34], "Si92": [5.56, 1.5, 6.33], "Si93": [8.32, 10.19, 8.65], "Si94": [6.71, 3.36, 0.37], "Si95": [8.81, 0.06, 2.5], "Si96": [3.34, 4.7, 8.97], "Si97": [7.46, 9.94, 11.36], "Si98": [8.1, 5.7, 3.0], "Si99": [3.16, 2.06, 9.98], "Si100": [0.45, 6.52, 2.19], "Si101": [6.74, 6.39, 0.4], "Si102": [1.89, 6.0, 10.43], "Si103": [9.05, 1.78, 6.37], "Si104": [2.88, 2.01, 1.82], "Si105": [3.81, 3.69, 6.05], "Si106": [0.2, 1.76, 3.68], "Si107": [4.66, 10.0, 5.84], "Si108": [2.61, 1.06, 7.12], "Si109": [0.65, 9.73, 8.48], "Si110": [2.79, 7.73, 1.17], "Si111": [4.08, 7.78, 5.33], "Si112": [5.81, 0.81, 1.54], "Cu113": [2.76, 7.27, 3.18]}}, "gap_in_hse06_ev": 4.44, "gap_in_r2scan_ev": 3.48, "levels": [{"charges": "+3/+2", "above_valence_edge_in_hse06_ev": 0.16, "below_conduction_edge_in_hse06_ev": 4.27, "above_valence_edge_in_r2scan_ev": -0.73, "notes_on_hse06": ["Here a carrier lies mainly on the film's atoms beyond the defect's first neighbours at charge +3 and +2, in a trap that the film has anyway or that the defect made."]}, {"charges": "+2/+1", "above_valence_edge_in_hse06_ev": 0.03, "below_conduction_edge_in_hse06_ev": 4.41, "above_valence_edge_in_r2scan_ev": -0.43, "notes_on_hse06": ["Here a carrier lies mainly on the film's atoms beyond the defect's first neighbours at charge +2, in a trap that the film has anyway or that the defect made."]}, {"charges": "+1/0", "above_valence_edge_in_hse06_ev": 3.19, "below_conduction_edge_in_hse06_ev": 1.25, "above_valence_edge_in_r2scan_ev": 2.41}, {"charges": "0/−1", "above_valence_edge_in_hse06_ev": 2.49, "below_conduction_edge_in_hse06_ev": 1.95, "above_valence_edge_in_r2scan_ev": 1.78, "notes_on_hse06": ["Here a carrier lies mainly on the film's atoms beyond the defect's first neighbours at charge −1, in a trap that the film has anyway or that the defect made."]}, {"charges": "+3/+1", "above_valence_edge_in_hse06_ev": 0.1, "below_conduction_edge_in_hse06_ev": 4.34, "above_valence_edge_in_r2scan_ev": -0.58, "notes_on_hse06": ["Here a carrier lies mainly on the film's atoms beyond the defect's first neighbours at charge +3, in a trap that the film has anyway or that the defect made."]}, {"charges": "+1/−1", "above_valence_edge_in_hse06_ev": 2.84, "below_conduction_edge_in_hse06_ev": 1.6, "above_valence_edge_in_r2scan_ev": 2.1, "notes_on_hse06": ["Here a carrier lies mainly on the film's atoms beyond the defect's first neighbours at charge −1, in a trap that the film has anyway or that the defect made."]}], "vertical_levels": [{"from_charge": "0", "to_charge": "+1", "above_valence_edge_in_hse06_ev": 1.83, "below_conduction_edge_in_hse06_ev": 2.61}, {"from_charge": "0", "to_charge": "−1", "above_valence_edge_in_hse06_ev": 4.22, "below_conduction_edge_in_hse06_ev": 0.21}], "states_in_hse06": [{"charge": "+3", "unpaired_electrons": 0, "carriers": "some trapped elsewhere in the film", "lowest_of_the_charges_tried_at_fermi_levels": "below 0.10 eV", "formation_energy_in_r2scan_ev": 1.97, "correction_included_in_hse06_ev": 2.35, "bonds_of_the_added_Cu": "N at 2.00, N at 2.04, N at 2.25 Å", "new_bonds_between_anions": ["N14–N44 at 1.48 Å"], "trapped_pairs": [{"what": "two holes, in a new bond", "mainly_on": [{"atom": "N14", "from_the_added_atom_angstrom": 4.4, "bonds": "N at 1.48, Si at 1.78, Si at 1.80, Si at 1.87 Å"}, {"atom": "N44", "from_the_added_atom_angstrom": 3.6, "bonds": "N at 1.48, Si at 1.69, Si at 1.69 Å"}]}], "other_minima": [{"uncorrected_energy_over_this_in_hse06_ev": 0.68, "unpaired_electrons": 2}, {"uncorrected_energy_over_this_in_hse06_ev": 0.7, "unpaired_electrons": 0}], "unpaired_electrons_tried_in_either_method": [0, 2], "starts": {"HSE06": 5, "r²SCAN": 20}, "largest_force_ev_per_angstrom": 0.025, "relaxed_positions_of_atoms_that_moved_over_0.15_angstrom": {"N8": [3.45, 5.4, 10.48], "N14": [2.13, 6.14, 8.75], "N26": [9.03, 6.32, 7.61], "N40": [3.45, 3.67, 1.82], "N43": [7.5, 8.24, 6.3], "N44": [0.9, 6.55, 8.03], "Si71": [2.26, 7.42, 7.52], "Si91": [9.15, 7.95, 7.13], "Cu113": [1.46, 8.11, 4.83]}}, {"charge": "+2", "unpaired_electrons": 1, "carriers": "some trapped elsewhere in the film", "formation_energy_in_r2scan_ev": 1.24, "correction_included_in_hse06_ev": 1.17, "bonds_of_the_added_Cu": "N at 1.91, N at 1.95, N at 2.38 Å", "atoms_with_most_spin": [{"atom": "N14", "spin": 0.43, "from_the_added_atom_angstrom": 5.1, "bonds": "Si at 1.75, Si at 1.76, Si at 1.77 Å"}, {"atom": "N8", "spin": 0.42, "from_the_added_atom_angstrom": 4.9, "bonds": "Si at 1.71, Si at 1.75, Si at 1.76 Å"}], "other_minima": [{"uncorrected_energy_over_this_in_hse06_ev": 1.94, "unpaired_electrons": 1}], "unpaired_electrons_tried_in_either_method": [1], "starts": {"HSE06": 4, "r²SCAN": 24}, "largest_force_ev_per_angstrom": 0.026, "relaxed_positions_of_atoms_that_moved_over_0.15_angstrom": {"Cu113": [4.71, 5.37, 4.25]}}, {"charge": "+1", "unpaired_electrons": 0, "carriers": "on or beside the defect", "lowest_of_the_charges_tried_at_fermi_levels": "above 0.10 eV and below 2.84 eV", "formation_energy_in_r2scan_ev": 0.81, "correction_included_in_hse06_ev": 0.41, "bonds_of_the_added_Cu": "N at 2.00, N at 2.04, N at 2.31 Å", "unpaired_electrons_tried_in_either_method": [0, 2], "starts": {"HSE06": 2, "r²SCAN": 15}, "largest_force_ev_per_angstrom": 0.021, "relaxed_positions_of_atoms_that_moved_over_0.15_angstrom": {"Cu113": [1.45, 8.14, 4.87]}}, {"charge": "0", "unpaired_electrons": 1, "carriers": "on or beside the defect", "formation_energy_in_r2scan_ev": 3.22, "bonds_of_the_added_Cu": "N at 2.08, N at 2.16, Si at 2.32, N at 2.45, Si at 2.78 Å", "atoms_with_most_spin": [{"atom": "Si90", "spin": 0.27, "from_the_added_atom_angstrom": 2.3, "bonds": "N at 1.73, N at 1.76, N at 1.84, N at 1.91, Cu at 2.32 Å"}, {"atom": "Cu113", "spin": 0.24}, {"atom": "N58", "spin": 0.17, "from_the_added_atom_angstrom": 2.2, "bonds": "Si at 1.70, Si at 1.75, Si at 1.91, Cu at 2.16 Å"}], "other_minima": [{"uncorrected_energy_over_this_in_hse06_ev": -0.39, "unpaired_electrons": 1, "carriers": "some trapped elsewhere in the film"}], "unpaired_electrons_tried_in_either_method": [1], "starts": {"HSE06": 2, "r²SCAN": 19}, "largest_force_ev_per_angstrom": 0.039, "relaxed_positions_of_atoms_that_moved_over_0.15_angstrom": {"N35": [1.38, 5.43, 3.13], "N58": [2.87, 6.88, 6.13], "Cu113": [1.58, 8.13, 4.93]}}, {"charge": "−1", "unpaired_electrons": 0, "carriers": "some trapped elsewhere in the film", "lowest_of_the_charges_tried_at_fermi_levels": "above 2.84 eV", "formation_energy_in_r2scan_ev": 5.0, "correction_included_in_hse06_ev": 0.14, "bonds_of_the_added_Cu": "N at 1.92, N at 1.96, N at 2.39 Å", "trapped_pairs": [{"what": "a pair of electrons", "mainly_on": [{"atom": "Si97", "share": 0.53, "from_the_added_atom_angstrom": 6.0, "bonds": "N at 1.79, N at 1.94, N at 1.97 Å"}]}], "other_minima": [{"uncorrected_energy_over_this_in_hse06_ev": 0.92, "unpaired_electrons": 0, "carriers": "on or beside the defect"}], "unpaired_electrons_tried_in_either_method": [0], "starts": {"HSE06": 3, "r²SCAN": 25}, "largest_force_ev_per_angstrom": 0.03, "relaxed_positions_of_atoms_that_moved_over_0.15_angstrom": {"N1": [5.57, 11.09, 11.09], "N54": [4.56, 2.9, 10.07], "Si70": [5.09, 9.13, 0.27], "Si84": [5.41, 7.34, 2.53], "Si93": [8.25, 10.13, 8.79], "Si96": [3.43, 4.54, 9.11], "Si97": [8.2, 9.33, 11.72], "Cu113": [4.68, 5.38, 4.23]}}]}